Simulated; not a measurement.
{"formula": "Ti8C4O3", "space_group": "C2/m", "property": "surface energy and work function", "of": {"face": "(0 0 1)", "terminations": ["Ti4C3O, with Ti4CO2 at 2.14 Å beneath it as cut", "Ti4CO2, with Ti4C3O at 2.14 Å beneath it as cut"]}, "method": {"name": "r²SCAN on a slab", "program": "dft", "known_error": "In our r²SCAN tests, work functions were 0.2 eV too low on average and up to 0.7 (37 faces of 16 crystals), and five elements' mean surface energies within 21% of measurement; compounds' are untested."}, "notes": ["The surface stress is rough: in our test on one face of a metal, it went from 0.8 to 1.9 N/m with the mesh and the thickness.", "The slab's two sides differ, so its energy and stress are their means, and any pair of numbers is in the order of the terminations.", "The slab is bare and stoichiometric. A learned potential (PET-OMat) chose its cut and starting positions, from which r²SCAN relaxed it, with its middle held. A reconstruction may have been missed, and no other thickness was tried."], "structure": {"cell": {"a": 8.567, "b": 8.607, "c": 6.041, "beta": 134.81}, "sites": [["Ti", "4g", 0, 0.2373, 0], ["Ti", "4h", 0, 0.2587, 0.5], ["Ti", "4i", 0.2509, 0, 0.4848], ["Ti", "4i", 0.2571, 0, 0.012], ["C", "2a", 0, 0, 0], ["C", "2d", 0, 0.5, 0.5], ["C", "4e", 0.25, 0.25, 0], ["O", "2b", 0, 0.5, 0], ["O", "4f", 0.25, 0.25, 0.5]], "relaxed_in": "r²SCAN", "starting_structure": "a calculated one from the Alexandria database", "slab": {"atoms": 45, "thickness_A": 12.9, "surface_cell": {"a": 6.07, "b": 6.07, "gamma": 90.3}}}, "values": {"mean_surface_energy_J_per_m2": 1.75, "work_function_eV": [3.42, 2.94], "mean_tensile_surface_stress_averaged_over_directions_N_per_m": 3.6, "outer_atoms_move_out_from_slab_middle_A": [{"Ti": {"least": -0.13, "greatest": -0.02}, "C": 0.07, "O": -0.07}, {"Ti": {"least": -0.2, "greatest": -0.05}, "O": 0.04, "C": 0.07}]}, "ground_state": {"method": "r²SCAN", "program": "dft", "energy_above_hull_meV_per_atom": 39, "magnetic_order": "none"}, "notes_on_the_results": {"notes": ["The cut breaks 38.0 Ti–Ti (2.89 to 3.15 Å), 10.8 Ti–C (2.08 to 2.14 Å) and 8.1 Ti–O (2.15 to 2.21 Å) bonds per nm², for the two new faces together."]}, "run_times": {"this_property": ["The learned potential PET-OMat, first guess at the structure, which DFT may not use (15 atoms): 8 s on 4 vCPUs (AMD EPYC).", "The learned potential PET-OMat, screening and relaxations of candidate slabs, 4 runs (at most 112 atoms): from 27 s (1 face) to 2.0 min (12 faces) on 16 vCPUs (AMD EPYC), summing to 4.1 min.", "r²SCAN relaxation in a fixed cell, 4 runs (45 atoms, 36 k-points, cell with vacuum): from 45 s (5 steps) to 98 s (6 steps) on 16 vCPUs (AMD EPYC), summing to 4.6 min.", "r²SCAN single point, 7 runs: from 20 s (15 atoms, 1,296 k-points) to 1.9 min (45 atoms, 81 k-points, cell with vacuum) on 16 vCPUs (AMD EPYC), summing to 7.1 min.", "Together these used 4.2 vCPU-hours.", "These runs were for 4 cuts of its faces together."]}}